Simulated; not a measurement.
{"material": "amorphous SiO₂/largely crystalline HfO₂ with an oxide layer of 75% Zr and 25% Gd", "family": "dipole layers between amorphous silica and largely crystalline hafnia", "design": {"dopant": "Gd", "codopant": "Zr", "share": 75}, "added_cations_1e14_per_cm2": {"Gd": 1.81, "Zr": 5.44}, "method": "Learned potentials made this structure. NEP89 quenched the two films, and PET-MAD relaxed them, and then, with every mass set to 25 u, melted the middle of the stack at 5000 K, held it at 3200 K for 4.5 ps, cooled it to 1400 K in 9 ps and then to 100 K, and relaxed it. r²SCAN in VASP at 420 eV (PAW, Γ point, dipole correction) then relaxed it for up to 12 steps, towards 0.12 eV/Å. Atoms tagged 0 stayed where the potentials put them, and those tagged 2 moved as one body. A threshold shift is the vacuum step of a blank, which is the same stack with a layer of HfO₂, less this stack's. The learned potential is poor for open 4f shells, so it melted Y in place of Gd, and only the DFT relaxation tells the two apart. There Gd is trivalent, with its 4f electrons held in the core, so their levels are left out of the gap. Our DFT code has no PAW file of Eu, Gd or Yb with 4f in the core, so VASP calculated these cells. The undoped ones are our DFT code's.", "check_against_measurements": "This method missed its check: for six elements, differences between mean shifts were 0.32 V off, where 0.25 was allowed and predicting no change gives 0.44. That supports a large change's direction, and not its size. The other quantities are unchecked. Measured with Gd alone, in other stacks: about −0.35 V from a cap of unknown dose, though +0.11 V without the gate's silicon overlayer (Caraveo-Frescas et al., Applied Physics Letters, 2012). No measured shift was compared for Zr.", "limits": "There is no silicon channel, gate metal or fixed charge, and the layer was put at the interface by hand. The potentials have no explicit long-range electrostatics. PET-MAD's energies favour large dipoles more than r²SCAN's do, so it probably exaggerates differences between layers. The slab's free faces can set its gap. The melt's height is fixed by an assumed volume for each oxide, which the added thickness mostly repeats.", "note": "This is one small glass. Its step scatters from glass to glass by 0.6 to 1.2 V, depending on the layer, so only the mean of many is a prediction. A state's shares are of its weight inside VASP's PAW spheres, and another division would give other shares.", "zero_of_the_shifts": "The blank only adds HfO₂ to HfO₂, which should shift nothing, yet its vacuum step lies 0.26 ± 0.05 V from that of the stack with no layer, for an unknown cause. So the zero of these shifts is unsure by about that much, and those from the blank were mostly more negative than the measured ones. This layer's mean shift is negative from the blank and positive from the stack with no layer, so the calculation doesn't show which way it moves a threshold.", "threshold_shift_of_all_cells_V": {"mean": -0.094, "standard_error": 0.072, "cells": 128, "mean_from_the_stack_with_no_layer": 0.171}, "r2SCAN": {"vacuum_step_hafnia_less_silica_eV": -1.838, "slab_gap_eV": 4.473, "highest_filled_state_shares": {"O": 0.96, "Si": 0.0, "Hf": 0.01, "Zr": 0.01, "Gd": 0.01}, "lowest_empty_state_shares": {"O": 0.15, "Si": 0.0, "Hf": 0.85, "Zr": 0.0, "Gd": 0.0}, "threshold_shift_V": 0.338, "largest_force_left_eV_per_angstrom": 0.181, "dopants": {"Gd": {"effective_coordination_number": 5.56, "oxygen_bond_angstrom": 2.319, "share_of_its_oxygens_on_Si": 0.45, "share_of_its_oxygens_on_Hf": 0.55}, "Zr": {"effective_coordination_number": 4.88, "oxygen_bond_angstrom": 2.057, "share_of_its_oxygens_on_Si": 0.38, "share_of_its_oxygens_on_Hf": 0.5}}, "Si_O_Si_bridges": 43, "oxygens_on_one_Si": 10, "O_O_bonds": 0}, "structure_from_the_learned_potentials": {"cell_angstrom": [10.5, 10.5, 29.0], "elements": "O Si O O O O Si O O O Si O O O Si O O Si O Si O Si O O O Si O Si Si O Si Si O O O O Si O O O O O Si O O O O O Si Si Si Si O O O O O O O O Si O O Si Si Si O O Si O Si O O Hf O Hf Hf Hf Hf O Hf O Hf Hf O O Hf O Hf O Hf O Hf O O Hf O O O Hf O Hf O O O O O O O O O O Hf O O O O O O O O O O O Hf Hf Hf O Hf O O Hf O O O O Hf O Hf O Hf O O O O O Zr Zr Zr O O O Zr O Gd O Zr O O O O O Zr O O O Gd", "tags": "01010000100110100100010101110100001000111101111011010101101111101001001111221122122112121211222211111221222112212122211112221221111212111222212111111111111111111111111", "positions_angstrom": [[2.121, 7.28, 5.087], [6.672, 8.801, 9.729], [10.264, 1.556, 7.822], [3.363, 4.998, 15.835], [2.691, 8.242, 7.576], [8.355, 8.876, 6.642], [4.831, 10.38, 5.971], [0.05, 10.174, 5.861], [6.644, 1.932, 13.196], [6.27, 8.581, 8.209], [0.687, 0.964, 6.598], [1.831, 1.089, 12.236], [9.749, 3.68, 9.468], [10.127, 7.461, 5.458], [4.205, 10.219, 10.863], [0.096, 8.623, 7.874], [5.405, 4.219, 6.237], [5.325, 6.093, 10.025], [1.073, 3.748, 7.427], [0.381, 2.865, 8.581], [3.674, 9.359, 5.392], [9.693, 3.722, 11.116], [3.021, 3.514, 5.564], [6.339, 7.331, 10.299], [0.8, 4.905, 5.103], [6.331, 5.834, 12.77], [6.766, 4.526, 13.749], [1.929, 5.618, 15.316], [0.868, 6.426, 5.671], [7.629, 6.83, 12.731], [1.425, 3.586, 5.852], [3.498, 0.993, 8.193], [4.831, 1.484, 5.497], [4.603, 10.494, 7.563], [8.19, 9.3, 9.924], [6.742, 6.724, 6.48], [9.913, 8.779, 6.412], [4.023, 2.496, 7.795], [1.35, 2.211, 9.741], [1.891, 6.898, 12.177], [8.461, 0.003, 12.282], [0.189, 4.927, 11.554], [6.857, 8.356, 6.724], [3.78, 6.459, 10.312], [3.257, 8.908, 11.076], [10.199, 2.318, 11.702], [5.682, 9.879, 10.35], [1.055, 6.288, 7.289], [2.624, 7.444, 10.852], [9.005, 7.582, 13.122], [1.317, 7.613, 8.179], [9.22, 9.679, 11.125], [0.813, 2.128, 5.448], [0.028, 10.478, 10.586], [2.126, 0.716, 7.341], [6.115, 9.783, 14.371], [1.629, 4.964, 13.85], [6.137, 9.443, 5.728], [8.254, 3.826, 11.862], [1.439, 7.416, 9.748], [0.804, 1.342, 11.044], [10.088, 6.462, 13.583], [5.82, 5.211, 11.327], [5.452, 5.758, 6.85], [7.617, 3.207, 13.253], [3.242, 7.932, 6.059], [4.287, 6.706, 6.243], [3.457, 0.661, 9.76], [4.372, 2.923, 6.252], [5.309, 5.519, 8.457], [0.823, 5.827, 12.731], [0.671, 9.657, 16.431], [4.242, 2.015, 20.008], [7.953, 6.022, 18.134], [2.514, 3.408, 21.892], [4.264, 4.822, 22.378], [4.145, 5.787, 18.658], [9.401, 3.173, 19.757], [4.264, 10.069, 22.391], [6.018, 5.934, 22.098], [6.085, 8.216, 19.857], [9.513, 3.404, 21.896], [0.764, 4.82, 22.378], [2.455, 8.435, 19.829], [2.456, 4.384, 18.356], [2.514, 0.682, 22.095], [9.621, 8.49, 19.835], [4.263, 8.696, 23.863], [0.72, 0.666, 17.94], [7.76, 3.447, 23.85], [4.337, 0.452, 18.538], [2.467, 7.016, 18.178], [9.515, 2.154, 23.48], [2.513, 8.656, 21.908], [4.26, 3.45, 23.849], [0.765, 10.068, 22.391], [9.213, 1.93, 17.97], [7.792, 9.82, 20.264], [0.699, 2.0, 19.628], [0.815, 5.77, 18.576], [6.012, 1.618, 18.194], [7.766, 4.82, 22.381], [0.764, 6.254, 23.908], [7.951, 7.315, 19.86], [4.264, 1.011, 23.908], [6.011, 3.41, 21.894], [6.012, 8.657, 21.908], [0.744, 7.205, 20.035], [7.643, 4.549, 19.925], [0.765, 1.01, 23.91], [0.767, 3.448, 23.848], [7.942, 10.363, 16.259], [2.514, 7.401, 23.487], [4.252, 4.57, 20.275], [7.77, 6.254, 23.911], [9.514, 0.677, 22.1], [6.016, 0.682, 22.097], [5.237, 4.216, 17.918], [9.62, 4.602, 18.291], [7.542, 7.62, 16.636], [9.486, 9.855, 18.302], [9.515, 5.932, 22.093], [9.512, 8.654, 21.906], [4.264, 6.255, 23.907], [5.928, 3.209, 19.609], [7.763, 10.068, 22.393], [6.014, 2.158, 23.478], [5.997, 6.616, 18.475], [2.467, 3.019, 19.859], [7.722, 2.019, 20.023], [0.771, 2.047, 16.421], [2.515, 2.158, 23.477], [4.263, 9.783, 20.204], [2.513, 5.934, 22.093], [0.784, 9.763, 20.269], [0.76, 4.522, 20.256], [7.727, 0.563, 18.588], [7.764, 1.009, 23.913], [9.516, 7.4, 23.487], [0.764, 8.695, 23.863], [6.016, 7.403, 23.489], [4.209, 7.291, 20.072], [7.759, 8.694, 23.864], [7.65, 4.85, 16.534], [3.407, 2.271, 14.995], [6.146, 9.542, 18.311], [2.698, 8.768, 16.257], [2.503, 3.096, 16.485], [5.964, 9.004, 16.19], [8.902, 8.679, 14.342], [9.654, 8.268, 11.808], [8.675, 2.652, 14.389], [3.165, 0.801, 13.648], [2.728, 9.645, 14.519], [5.596, 5.51, 15.66], [1.724, 7.176, 15.453], [9.303, 8.772, 16.368], [0.891, 4.79, 16.327], [9.786, 7.195, 17.895], [4.456, 0.475, 12.239], [2.438, 9.747, 18.255], [5.248, 6.457, 13.755], [7.647, 0.395, 14.017], [4.559, 7.545, 16.299], [4.333, 10.191, 16.619], [2.734, 1.754, 18.029], [9.433, 3.468, 16.272]]}, "structure_after_r2SCAN": {"cell_angstrom": [10.5, 10.5, 29.0], "elements": "O Si O O O O Si O O O Si O O O Si O O Si O Si O Si O O O Si O Si Si O Si Si O O O O Si O O O O O Si O O O O O Si Si Si Si O O O O O O O O Si O O Si Si Si O O Si O Si O O Hf O Hf Hf Hf Hf O Hf O Hf Hf O O Hf O Hf O Hf O Hf O O Hf O O O Hf O Hf O O O O O O O O O O Hf O O O O O O O O O O O Hf Hf Hf O Hf O O Hf O O O O Hf O Hf O Hf O O O O O Zr Zr Zr O O O Zr O Gd O Zr O O O O O Zr O O O Gd", "tags": "01010000100110100100010101110100001000111101111011010101101111101001001111221122122112121211222211111221222112212122211112221221111212111222212111111111111111111111111", "positions_angstrom": [[2.121, 7.28, 5.087], [6.66, 8.785, 9.731], [10.264, 1.556, 7.822], [3.195, 5.02, 15.911], [2.691, 8.242, 7.576], [8.355, 8.876, 6.642], [4.831, 10.38, 5.971], [0.05, 10.174, 5.861], [6.541, 1.912, 12.979], [6.27, 8.581, 8.209], [0.687, 0.964, 6.598], [1.793, 1.086, 12.237], [9.733, 3.672, 9.448], [10.127, 7.461, 5.458], [4.199, 10.202, 10.849], [0.096, 8.623, 7.874], [5.405, 4.219, 6.237], [5.299, 6.074, 10.009], [1.073, 3.748, 7.427], [0.381, 2.865, 8.581], [3.674, 9.359, 5.392], [9.684, 3.718, 11.088], [3.021, 3.514, 5.564], [6.294, 7.322, 10.303], [0.8, 4.905, 5.103], [6.314, 5.804, 12.701], [6.683, 4.488, 13.691], [1.772, 5.604, 15.315], [0.868, 6.426, 5.671], [7.641, 6.747, 12.636], [1.425, 3.586, 5.852], [3.498, 0.993, 8.193], [4.831, 1.484, 5.497], [4.603, 10.494, 7.563], [8.191, 9.246, 9.919], [6.742, 6.724, 6.48], [9.913, 8.779, 6.412], [4.023, 2.496, 7.795], [1.342, 2.212, 9.748], [1.889, 6.888, 12.179], [8.422, -0.034, 12.26], [0.215, 4.896, 11.515], [6.857, 8.356, 6.724], [3.756, 6.42, 10.313], [3.262, 8.883, 11.027], [10.156, 2.305, 11.686], [5.696, 9.872, 10.379], [1.055, 6.288, 7.289], [2.615, 7.423, 10.843], [8.982, 7.523, 13.077], [1.317, 7.613, 8.179], [9.214, 9.654, 11.112], [0.813, 2.128, 5.448], [0.01, 10.47, 10.576], [2.126, 0.716, 7.341], [5.898, 9.843, 14.287], [1.61, 4.939, 13.834], [6.137, 9.443, 5.728], [8.238, 3.846, 11.819], [1.425, 7.395, 9.746], [0.777, 1.338, 11.036], [10.064, 6.405, 13.537], [5.81, 5.158, 11.273], [5.452, 5.758, 6.85], [7.513, 3.181, 13.135], [3.242, 7.932, 6.059], [4.287, 6.706, 6.243], [3.466, 0.663, 9.759], [4.372, 2.923, 6.252], [5.309, 5.519, 8.457], [0.823, 5.801, 12.698], [0.434, 9.649, 16.408], [3.995, 1.986, 19.946], [7.704, 6.01, 18.092], [2.245, 3.389, 21.797], [3.995, 4.803, 22.283], [3.898, 5.737, 18.581], [9.15, 3.16, 19.681], [3.995, 10.05, 22.296], [5.749, 5.915, 22.003], [5.815, 8.196, 19.767], [9.244, 3.385, 21.801], [0.495, 4.8, 22.283], [2.215, 8.398, 19.748], [2.193, 4.353, 18.313], [2.244, 0.663, 22.0], [9.363, 8.475, 19.757], [3.994, 8.676, 23.768], [0.503, 0.614, 17.911], [7.491, 3.428, 23.756], [4.104, 0.438, 18.479], [2.222, 6.977, 18.139], [9.246, 2.134, 23.385], [2.244, 8.637, 21.813], [3.991, 3.431, 23.754], [0.496, 10.049, 22.296], [8.938, 1.942, 17.919], [7.526, 9.808, 20.19], [0.44, 1.995, 19.56], [0.566, 5.757, 18.532], [5.77, 1.598, 18.154], [7.497, 4.801, 22.286], [0.494, 6.235, 23.814], [7.684, 7.319, 19.772], [3.995, 0.992, 23.813], [5.742, 3.391, 21.799], [5.742, 8.638, 21.813], [0.483, 7.2, 19.966], [7.389, 4.539, 19.866], [0.496, 0.991, 23.815], [0.498, 3.429, 23.754], [7.722, 10.35, 16.169], [2.245, 7.382, 23.392], [3.983, 4.544, 20.206], [7.5, 6.235, 23.817], [9.245, 0.658, 22.005], [5.747, 0.663, 22.003], [5.002, 4.164, 17.9], [9.375, 4.607, 18.243], [7.281, 7.615, 16.571], [9.228, 9.855, 18.248], [9.246, 5.913, 21.999], [9.243, 8.634, 21.812], [3.995, 6.236, 23.812], [5.678, 3.176, 19.559], [7.494, 10.048, 22.298], [5.745, 2.139, 23.384], [5.734, 6.595, 18.375], [2.222, 2.989, 19.793], [7.481, 2.005, 19.971], [0.55, 2.015, 16.417], [2.246, 2.139, 23.382], [4.015, 9.749, 20.134], [2.244, 5.915, 21.998], [0.528, 9.753, 20.165], [0.504, 4.509, 20.188], [7.482, 0.562, 18.533], [7.495, 0.99, 23.818], [9.246, 7.381, 23.392], [0.495, 8.676, 23.768], [5.747, 7.384, 23.394], [3.961, 7.262, 19.979], [7.49, 8.675, 23.77], [7.419, 4.854, 16.494], [3.236, 2.254, 14.999], [5.888, 9.538, 18.244], [2.477, 8.782, 16.172], [2.283, 3.067, 16.457], [5.738, 9.066, 16.105], [8.769, 8.583, 14.307], [9.667, 8.257, 11.809], [8.493, 2.554, 14.309], [3.108, 0.756, 13.651], [2.502, 9.588, 14.415], [5.431, 5.608, 15.602], [1.51, 7.152, 15.448], [9.065, 8.748, 16.317], [0.691, 4.758, 16.261], [9.536, 7.182, 17.84], [4.392, 0.443, 12.244], [2.228, 9.724, 18.196], [5.229, 6.496, 13.642], [7.485, 0.407, 13.916], [4.323, 7.616, 16.175], [4.103, 10.251, 16.529], [2.493, 1.723, 18.002], [9.2, 3.444, 16.2]]}, "run_times": ["melt and quench of 2 cells with the learned potential PET-MAD, 64 runs (167 atoms): 2,199 to 8,080 s each on 4 vCPUs (AMD EPYC, Intel Xeon).", "r²SCAN relaxation in VASP, 128 runs (167 atoms): 835 to 5,429 s each on 16 vCPUs (AMD EPYC, Intel Xeon).", "HSE06 single point in VASP, 4 runs (167 atoms): 1,705 to 3,071 s each on 16 vCPUs (AMD EPYC, Intel Xeon)."]}